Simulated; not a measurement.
{"formula": "TlCuAsO4", "space_group": "C2/c", "property": "magnetic ordering temperature, exchange couplings and magnons", "method": {"name": "r²SCAN+U (U = 3 eV on Cu) fit to collinear orders' energies, with a classical Monte Carlo", "program": "The DFT code and UppASD 6.0.2", "known_error": "Our tests had too few crystals with such spins to give its error."}, "notes": ["The couplings are from the energies of collinear orders, with the relaxed crystal held. 13 runs were made, in cells of up to 56 atoms. The k-meshes have 12 to 24 points.", "Without a U, this fit gave KCuF₃ five times its measured temperature, so with spins on Cu its temperatures may be far too high.", "The Curie–Weiss temperature is much rougher than an ordering temperature, and can have the wrong sign where couplings compete.", "A coupling's neighbours are the number of such pairs that an atom of its first site has, on average.", "With the same couplings, quantum spins S would have mean-field and Curie–Weiss temperatures (S + 1)/S times as large as these classical ones.", "With a U the couplings and magnons may still be too strong. Classical spins order too low, which can hide that in the temperature.", "The values leave out spin–orbit coupling.", "The remaining notes are on the crystal's structure and ground state.", "In our tests on ten oxides and oxychlorides of divalent Cu, the gap in r²SCAN with a U missed measured ones by 0.4 eV on average, and was from 1.0 too narrow to 0.4 too wide.", "r²SCAN+U can choose the wrong magnetic order, or give one to a crystal that really has none.", "Where Cu is beyond divalent, the gap and the moments can be false: r²SCAN with a U gave both to LaCuO₃, whose films are paramagnetic metals (Wang et al., arXiv:2504.07369, 2025)."], "caution": "Some of these results are doubtful; see the notes after them.", "structure": {"cell": {"a": 6.904, "b": 7.129, "c": 18.314, "beta": 92.97}, "sites": [["Tl", "8f", -0.0005, 0.2027, 0.0622], ["Cu", "8f", 0.249, 0.0776, 0.7496], ["As", "8f", 0.0239, 0.3274, 0.8545], ["O", "8f", 0.1064, 0.128, 0.6592], ["O", "8f", 0.1065, 0.4723, 0.1602], ["O", "8f", 0.1315, 0.3331, 0.9376], ["O", "8f", 0.1965, 0.3274, 0.7885]], "relaxed_in": "r²SCAN+U (U = 3 eV on Cu)", "starting_structure": "a calculated one from the Materials Project"}, "values": {"neel_temperature_K": 21, "mean_field_temperature_K": 113, "curie_weiss_temperature_K": -108, "model_keeps_the_order": true, "magnon_bandwidth_meV": 59, "fastest_magnon_speed_km_per_s": 31, "mean_spins_with_what_they_induce_μB": {"Cu": 1.0}, "chief_couplings": [{"pair": "Cu–Cu", "distance_Å": 3.44, "neighbours": 1, "spins": "opposed", "J_meV": -0.22}, {"pair": "Cu–Cu", "distance_Å": 3.47, "neighbours": 1, "spins": "opposed", "J_meV": -0.22}, {"pair": "Cu–Cu", "distance_Å": 3.56, "neighbours": 2, "spins": "opposed", "J_meV": -14.0}, {"pair": "Cu–Cu", "distance_Å": 4.96, "neighbours": 2, "spins": "parallel", "J_meV": 0.3}]}, "ground_state": {"method": "r²SCAN+U", "program": "dft", "energy_above_hull_meV_per_atom": 0, "magnetic_order": "antiferromagnetic"}, "notes_on_the_results": {"notes": ["They are fitted to E = −Σ J e·e over pairs of unit vectors, so a positive J favours parallel spins. There are 7 couplings, out to 9.2 Å, which take in those of longer bonds. Of the couplings, 3 are too small to tell from none, and taken as none. The fit has no separate term for one bond within that reach, at 7.13 Å, so its coupling is either missing or taken in by others. The fit misses the energies by 0.04 meV per spin, where those energies span 29 meV per spin.", "All of one atom's couplings add up to: Cu +29.1 meV. In such a sum each counts as positive where it favours this order. In the model, parallel spins lie 29 meV per spin above this order, with the structure held.", "In the model this order is stable against every small turn, so no spiral, canting or other order lies lower.", "In one direction its order has next to no stiffness, since its layers or chains are hardly coupled or since couplings cancel, and a lone layer or chain of such spins never quite orders. So the Monte Carlo's figure is only an estimate: the temperature at which the order spreads across the finite sample that was simulated, or across one of its layers. Whether and where the real crystal orders would depend on its anisotropy and on quantum fluctuations, which are left out.", "The magnons are from linear spin-wave theory without anisotropy. The long waves' speed in the slowest direction couldn't be settled."]}, "run_times": {"this_property": ["r²SCAN+U single point, 13 runs (spin-polarised): from 17 s to 52 s (both of those: 56 atoms, 12 k-points) on 16 vCPUs, summing to 5.8 min.", "UppASD, classical Heisenberg Monte Carlo temperature scan with the model's ground state and spin waves (4 spins and 12 couplings per cell, supercells of some thousands of spins): 25 s on 16 vCPUs (AMD EPYC).", "Together these used 1.7 vCPU-hours."]}}